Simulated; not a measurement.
{"material": "amorphous C₄₂Si₄₂N₁₆ at 2.716 g/cm³", "nominal_atomic_percent": {"C": 42.0, "N": 16.0, "Si": 42.0}, "how_its_cells_were_made": "Learned potentials (NEPs) cooled 6 melts of about 100 atoms (starting temperature 3700 to 4400 K) at 8.2 to 39 K/ps, at the stated density. Of several coolings of each, the amorphous one of lowest energy was annealed by the learned potential PET-MAD. The amorphous ones were 6 from NEP89. VASP, in r²SCAN+rVV10 without spin, then relaxed each glass's atoms at 0 K. Springs hindered gas molecules from forming while it was hot. The density is an input. So fast a quench leaves far more dangling bonds than a real film has, and the composition may really crystallise or unmix.", "cell": "Number 5 of 6. One cell's values scatter about the glass's.", "atoms_in_the_cell": {"C": 42, "N": 16, "Si": 42}, "structure": {"method": "A learned potential's quench, last relaxed in r²SCAN+rVV10 by our DFT code.", "cubic_cell_side_angstrom": 10.527, "positions_angstrom": {"C": [[4.28, 3.97, 9.88], [1.65, 0.14, 7.07], [7.28, 8.45, 5.89], [10.27, 8.07, 6.91], [3.6, 3.5, 2.42], [8.62, 7.51, 9.89], [3.43, 9.13, 9.42], [3.53, 4.32, 4.85], [4.23, 1.01, 5.06], [0.85, 7.96, 8.06], [5.87, 0.58, 0.44], [4.15, 6.41, 10.5], [7.95, 10.42, 7.21], [6.91, 9.73, 6.21], [6.85, 0.76, 3.36], [9.63, 2.11, 2.27], [3.01, 4.48, 3.39], [7.25, 3.01, 8.64], [6.27, 7.8, 8.98], [1.86, 3.26, 7.72], [9.38, 1.61, 1.05], [0.06, 8.98, 2.36], [1.89, 0.64, 2.7], [3.62, 5.33, 9.88], [6.55, 2.81, 5.46], [3.81, 6.83, 6.87], [9.54, 2.13, 7.35], [7.72, 10.2, 2.6], [1.36, 3.4, 0.44], [4.51, 1.43, 8.07], [0.95, 2.6, 5.16], [1.96, 8.4, 4.67], [10.06, 0.11, 4.81], [7.32, 1.57, 4.85], [8.42, 8.63, 0.5], [8.8, 1.09, 10.5], [1.46, 6.45, 10.47], [9.48, 5.23, 1.55], [1.94, 5.32, 3.05], [7.63, 7.83, 8.75], [4.59, 2.61, 2.87], [2.15, 5.59, 9.34]], "N": [[8.73, 4.99, 6.47], [0.93, 10.37, 10.29], [6.95, 5.44, 10.44], [5.8, 8.03, 1.5], [4.78, 3.98, 7.19], [4.92, 8.03, 4.19], [8.17, 4.48, 3.72], [2.98, 8.38, 1.9], [4.19, 9.33, 6.71], [6.97, 3.14, 1.33], [6.18, 5.74, 5.37], [1.23, 5.73, 6.14], [7.61, 7.16, 3.31], [3.22, 1.45, 0.18], [9.73, 4.65, 9.14], [10.09, 6.43, 4.36]], "Si": [[3.17, 3.15, 0.6], [6.36, 3.8, 10.26], [9.97, 6.21, 6.08], [4.63, 5.32, 6.1], [8.79, 1.02, 5.92], [10.32, 9.2, 0.6], [8.84, 3.85, 7.84], [8.49, 8.59, 7.28], [7.43, 4.5, 5.26], [0.09, 7.51, 9.71], [5.98, 0.28, 4.97], [8.34, 1.38, 8.61], [4.42, 0.47, 9.86], [8.89, 5.98, 3.19], [7.41, 8.37, 2.09], [8.7, 5.66, 10.39], [2.1, 6.54, 7.61], [6.03, 1.75, 1.9], [0.71, 9.43, 5.81], [1.76, 9.21, 2.89], [0.99, 4.09, 9.24], [1.28, 6.57, 4.37], [7.55, 10.36, 0.62], [5.88, 6.88, 0.07], [3.58, 0.42, 6.74], [4.57, 8.26, 8.07], [3.7, 8.19, 5.5], [5.94, 2.67, 7.33], [1.88, 3.95, 5.87], [0.91, 5.08, 1.36], [9.41, 9.91, 3.27], [1.71, 9.66, 8.74], [3.7, 0.64, 3.25], [4.55, 8.69, 2.56], [0.84, 1.88, 6.88], [0.49, 1.55, 3.75], [8.46, 3.63, 2.23], [6.48, 7.31, 4.66], [1.65, 1.1, 0.77], [2.93, 7.77, 0.26], [3.68, 3.12, 8.26], [4.74, 2.81, 4.73]]}}, "density": {"method": "It's an input.", "g_per_cm3": 2.72}, "pressure": {"method": "The static pressure at that density, in r²SCAN+rVV10 by our DFT code.", "known_error": "It was within 1.5 GPa of VASP's in 19 films. It depends on the quench, and isn't a prediction of a deposited film's stress.", "caution": "Some of these results are doubtful; see the notes after them.", "gpa": -11.2, "notes_on_the_results": {"caution": ["At this density the quenched network is strongly stretched, so the values below aren't those of a film that is free of stress."]}}, "thermal_conductivity": {"method": "Calculated by the harmonic theory of Allen and Feldman, in r²SCAN+rVV10 without spin, by our plane-wave PAW DFT code. That relaxed the cell's atoms again at its volume, to 0.003 eV/Å, and found its force constants by perturbation theory, at 500 eV and the k-point (¼, ¼, ¼). They were interpolated to 4×4×4 wavevectors, with the long-ranged forces of the Born charges. A mode's diffusivity sums its couplings to the others by the heat flux, and we gave that sum's delta function a Gaussian's standard deviation of 1.8 meV, which is four spacings of the lower half of the modes. The modes have Bose–Einstein statistics, and the structure is frozen at every temperature. Anharmonicity, the long free paths of sound waves, any electrons' heat and a film's interfaces are left out.", "known_error": "It failed its check, and can read far too low. For 17 films of silicon nitride, silicon and carbon at room temperature, it gave a median 0.7 of the measured value, and 0.4 to 1.0 for eight in ten. It told them apart no better than one constant does. Hydrogenated silicon came out at a third of the measured value, and a bulk diamond-like carbon at under a tenth. Three carbon films read 0.8 to 1.5 at room temperature, and 0.4 to 0.9 at 100 K.", "cautions": ["Some of these results are doubtful; see the notes after them."], "at_300_k_w_per_m_k": 1.35, "along_x_y_and_z_at_300_k_w_per_m_k": [1.45, 1.17, 1.44], "by_temperature_w_per_m_k": {"100 K": 0.536, "150 K": 0.853, "200 K": 1.08, "250 K": 1.24, "300 K": 1.35, "400 K": 1.49, "500 K": 1.57, "600 K": 1.62}, "notes_on_the_results": {"cautions": ["In this cell, halving or doubling the Gaussian changes the value at 300 K by 13%.", "In this cell, halving or doubling the Gaussian changes the value at 100 K by 28%."]}}, "dielectric_response": {"method": "Perturbation theory in r²SCAN+rVV10 by our DFT code, on a shifted 2×2×2 mesh, with the ions' part from the harmonic modes at Γ. One soft mode can dominate that part in a cell.", "known_error": "These weren't checked against measurements, and defect levels in a quenched cell's gap can inflate them. In 16 cells the electronic constant was a median 7% above that of a method in VASP, and the static one 11%.", "electronic_dielectric_constant": 7.53, "static_dielectric_constant": 11.8, "mean_born_charges_e": {"C": -1.79, "N": -2.92, "Si": 2.9}}, "run_times": ["r²SCAN+rVV10 relaxation, perturbation theory with a field and Allen–Feldman sums in our DFT code (100 atoms): 571 s on 16 vCPUs (AMD EPYC)."]}